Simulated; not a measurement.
{"formula": "BaMg2In3", "space_group": "Cmcm", "property": "relaxed structure and formation energy", "method": {"name": "r²SCAN", "program": "dft", "known_error": "On alloys and other crystals with few anions or none in our tests, it missed measured formation enthalpies by 0.05 eV per atom and volumes by 1.5% on average. Its competing phases and elements may have used any of our builds. Put on one zero, their energies agreed within 0.13 meV per atom in nine of ten, but about one magnetic run in fifty ended in another state."}, "notes": ["A learned potential took the relaxation's first steps, and DFT finished it. No distortion of lower symmetry was looked for, except any that an order of spins or orbitals brings, so the crystal may be unstable against one.", "The hull is built from a list of measured and predicted phases of these elements, in the same method. Most of those were relaxed by a learned potential and then loosely by DFT, which in a few left the potential's cell as it was.", "The states at the Fermi level are averaged over about 0.1 eV.", "A label such as In1 counts that element's sites, in the structure's order.", "The formation energy is relative to bcc Ba, hcp Mg and tetragonal In.", "Our list of phases has no other structure of this formula, so none was compared."], "structure": {"cell": {"a": 11.922, "b": 9.545, "c": 6.087}, "sites": [["Ba", "4c", 0, 0.1739, 0.25], ["Mg", "8e", 0.2835, 0, 0], ["In", "4c", 0, 0.5543, 0.25], ["In", "8g", 0.1826, 0.7743, 0.25]], "relaxed_in": "r²SCAN", "before_relaxation": {"source": "a calculated one from the Alexandria database", "space_group": "Cmcm", "cell": {"a": 12.061, "b": 9.769, "c": 6.013}, "sites": [["Ba", "4c", 0, 0.1773, 0.25], ["Mg", "8e", 0.2817, 0, 0], ["In", "4c", 0, 0.5524, 0.25], ["In", "8g", 0.1811, 0.774, 0.25]]}}, "values": {"formation_energy_eV_per_atom": -0.333, "energy_above_hull_meV_per_atom": 91, "cohesive_energy_eV_per_atom": 2.44, "band_gap_eV": 0.0, "states_at_fermi_level_per_eV_per_atom": 0.56, "unenhanced_sommerfeld_coefficient_mJ_per_K2_per_mol_of_atoms": 1.31, "density_g_per_cm3": 5.09, "volume_Å3_per_atom": 28.86, "magnetic_order": "none", "dimensions_of_bonding": 3, "is_polar": false, "nearest_neighbours_Å": {"Mg–In": 2.9, "In–In": 3.02, "Ba–In": 3.63}, "neighbours": {"Ba": "11 In at 3.63 to 4.39 Å, 8 Mg (4 at 4.06 and 4 at 4.32 Å) and 2 Ba at 4.50 Å", "Mg": "6 In (2 at 2.90, 2 at 3.04 and 2 at 3.05 Å), 2 Mg at 3.04 Å and 2 Ba at 4.06 Å", "In1": "4 In (2 at 3.02 and 2 at 3.22 Å), 4 Mg at 3.04 Å and 3 Ba (1 at 3.63 and 2 at 4.00 Å)", "In2": "4 Mg (2 at 2.90 and 2 at 3.05 Å), 3 In (1 at 3.02 and 2 at 3.47 Å) and 4 Ba (2 at 3.77, 1 at 3.90 and 1 at 4.39 Å) [1 more In at 4.35 Å]"}, "lowest_mixture_of_other_formulas": [{"formula": "Ba2Mg3In5", "space_group": "P-4m2", "share_of_atoms": 0.379, "formation_energy_eV_per_atom": -0.463, "structure_is_by_analogy": true}, {"formula": "BaMgIn3", "space_group": "I-4m2", "share_of_atoms": 0.341, "formation_energy_eV_per_atom": -0.5, "structure_is_from": "the Materials Project"}, {"formula": "Ba3Mg20In14", "space_group": "Pm-3m", "share_of_atoms": 0.28, "formation_energy_eV_per_atom": -0.278, "structure_is_by_analogy": true}], "energy_above_that_mixture_meV_per_atom": 91}, "notes_on_the_results": {"notes": ["No moments survive from a start with parallel spins."]}, "run_times": {"relaxation_and_ground_state": ["The learned potential PET-MAD, first guess at the structure, which DFT may not use (12 atoms): 11 s on 4 vCPUs (Intel Xeon).", "r²SCAN single point, 3 runs (12 atoms): from 10 s (90 k-points, light settings) to 23 s (90 k-points, spin-polarised, light settings) on 4 vCPUs (AMD EPYC), summing to 55 s.", "r²SCAN single point (12 atoms, 288 k-points): 10 s on 16 vCPUs (AMD EPYC).", "r²SCAN relaxation (12 atoms, 120 k-points, 5 steps): 11 s on 16 vCPUs (AMD EPYC).", "r²SCAN single point with band energies (12 atoms, 128 k-points, bands at 134 k-points): 14 s on 16 vCPUs (AMD EPYC).", "Together these used 14 vCPU-minutes."]}}